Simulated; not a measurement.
{"formula": "CrNi2Zn", "space_group": "P4/mmm", "property": "altermagnetism and spin splitting", "method": {"name": "r²SCAN", "program": "dft", "known_error": "Its classing of a given order agreed with a second analysis for all 137 antiferromagnets in our tests, so it is as sure as the calculated order and structure."}, "notes": ["In the calculated order, spins are opposed in all of the Cr–Cr pairs at 2.58 Å and in none at 3.65 Å. The real crystal's pattern can be another.", "The remaining notes are on the crystal's structure and ground state.", "r²SCAN puts the magnetic metals Cr, Fe and Co too low in energy beside many of their compounds, so one that has been made can seem unstable, most of all where that element is among its competing phases.", "r²SCAN can give a metal moments that are too large, or that the real one lacks, and can choose the wrong order."], "structure": {"cell": {"a": 2.581, "c": 6.976}, "sites": [["Cr", "1a", 0, 0, 0], ["Ni", "2h", 0.5, 0.5, 0.2533], ["Zn", "1b", 0, 0, 0.5]], "relaxed_in": "r²SCAN", "starting_structure": "a calculated one from the Alexandria database"}, "values": {"is_altermagnet": false, "largest_spin_moment_within_a_sphere_μB": 2.6}, "ground_state": {"method": "r²SCAN", "program": "dft", "energy_above_hull_meV_per_atom": 6, "magnetic_order": "antiferromagnetic"}, "notes_on_the_results": {"notes": ["It isn't an altermagnet, since a translation takes one spin's atoms to the other's, which makes the two spins' bands the same at every k-point. None of the orders that were searched is one."]}}